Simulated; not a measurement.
{"formula": "TiBr2F", "space_group": "Immm", "property": "refractive index and optical absorption", "method": {"name": "r²SCAN+U+rVV10 by independent particles, moved to HSE06's gap, without excitons, local fields, phonons or spin–orbit coupling", "program": "dft", "known_error": "We have no test on magnets, and in our tests on 54 other crystals with direct gaps over 1.2 eV, it missed the refractive index measured below the gap by 3% on average."}, "notes": ["In a magnet one shift for all transitions is crude, and those within an ion's own shell, which colour many such crystals, are missing. Local fields would lower the index and the absorption most for light polarised perpendicular to its layers. In our tests on four layered semiconductors, that index less the one within the layers was 0.2 to 0.6 too high, so a large birefringence may be half the real one, and a small one many times too small or of the wrong sign.", "The onsets share the error of HSE06's gap. In our tests on 44 magnetic insulators of 3d metals, HSE06 missed the measured gap, mostly an edge of absorption, by 0.7 eV on average, and was usually too wide.", "The remaining notes are on the crystal's structure and ground state.", "In our tests on five chlorides and bromides, the gap in r²SCAN with a U was up to 1.5 eV too narrow. We have tested no fluoride, whose gap may be several eV too narrow.", "r²SCAN+U+rVV10 can choose the wrong magnetic order, or give one to a crystal that really has none.", "A U can give moments to a compound with one d electron that really has none, as it does the metal SrVO₃, and VO₂, whose ions really pair."], "caution": "The crystal's structure or ground state is in some doubt; see the notes after the results.", "structure": {"cell": {"a": 3.702, "b": 3.902, "c": 12.842}, "sites": [["Ti", "2a", 0, 0, 0], ["Br", "4j", 0.5, 0, 0.1413], ["F", "2d", 0.5, 0, 0.5]], "relaxed_in": "r²SCAN+U+rVV10 (U = 1.4 eV on Ti)", "starting_structure": "a calculated one, made by putting other elements into a structure from the Materials Project or the Crystallography Open Database and relaxing it with the learned potential PET-OMat"}, "values": {"refractive_index_at_long_wavelengths": 1.96, "electronic_permittivity": 3.85, "refractive_index_at_589_nm": 2.04, "refractive_index_at_589_nm_by_polarisation": {"along a": 2.19, "along b": 1.81, "along c": 2.09}, "birefringence_at_long_wavelengths": 0.326, "birefringence_at_589_nm": 0.383, "abbe_number": null, "onset_of_direct_absorption_at_1_per_μm_eV": 3.48, "onset_above_band_gap_eV": 0.95, "onset_of_direct_absorption_at_10_per_μm_eV": 3.84, "direct_absorption_at_589_nm_per_μm": 0, "efficiency_of_an_ideal_solar_cell_0.5_μm_thick_by_direct_absorption_percent": 2.2}, "ground_state": {"method": "r²SCAN+U+rVV10", "program": "dft", "energy_above_hull_meV_per_atom": 0, "magnetic_order": "antiferromagnetic"}, "notes_on_the_results": {"notes": ["Every transition is moved up by 0.96 eV, which makes the least direct gap 2.65 eV, as in HSE06. The band gap in HSE06 is 2.52 eV, and without phonons nothing is absorbed between the two.", "The transition across r²SCAN+U+rVV10's least direct gap is forbidden or nearly so: its Kane energy 2|p|²/m is under 0.01 eV. No transition at that point up to 3.0 eV higher has a mean Kane energy of 1 eV.", "Direct absorption that is under 1 per μm, but can still matter in a thick piece, begins at the least direct gap of 2.65 eV.", "Some polarisation reaches 1 per μm at 3.47 eV, and at 3.81 eV all of them do, a spread of 0.34 eV. By axis, it is first reached at 3.47 eV along a, 3.81 eV along b and 3.55 eV along c.", "Up to 10 eV, the mean ε₂, smoothed by 0.1 eV, has peaks of 2.7 at 4.7 eV, 6.7 at 6.1 eV and 2.0 at 8.3 eV.", "The mean index rises by 0.0620 from 656 to 486 nm, for an Abbe number of 16.7, which doesn't count, since the crystal absorbs at or near those wavelengths.", "Sunlight (AM1.5G) offers 5.9 mA/cm² above the band gap of 2.52 eV, of which a film 500 nm thick on a mirror, with no reflection at its front, absorbs 1.1 by direct transitions. With only the radiative loss of a perfect absorber with that gap, a film's efficiency would be 2.2%.", "The remaining notes are on the crystal's structure and ground state.", "Learned potentials relaxed some other structures of this formula and put them higher, and DFT didn't calculate them, so one may still be lower."]}, "run_times": {"this_property": ["HSE06 single point with band energies (8 atoms, 36 k-points, bands at 3 k-points, spin-polarised): 18 s on 16 vCPUs (Intel Xeon).", "r²SCAN+U+rVV10 single point with independent-particle optics (8 atoms, 240 k-points, 120-point k-mesh for the optics, 78 bands, k·p interpolation between the k-points, spin-polarised): 40 s on 16 vCPUs (AMD EPYC).", "r²SCAN+U+rVV10 single point with independent-particle optics (8 atoms, 240 k-points, 1 k-point for the optics, 25 empty bands, spin-polarised): 12 s on 16 vCPUs (AMD EPYC).", "Together these used 19 vCPU-minutes."]}}